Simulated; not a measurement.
{"material": "YGa₂ on SiGe(001)", "family": "metallic compounds on silicon and germanium", "design": {"semiconductor": "SiGe", "face": "(001)", "contact": "YGa2"}, "name": "YGa₂ on SiGe(001)", "semiconductor": "SiGe", "semiconductor_face": "(001)", "contact": "YGa2", "contact_structure": "relaxed from COD 1523117", "contact_space_group": "P6/mmm", "spin": "none, so any magnetic order is left out", "terminating_element": null, "segregated_element": null, "method": "Periodic cells of alternating semiconductor and contact, each with two interfaces and its own orientation of the contact, which takes the strain. The learned potential PET-MAD chose each cell's endings and arrangement. Our DFT code then relaxed all but the semiconductor's middle in r²SCAN (PAW, 480 eV). A barrier joins r²SCAN's Fermi level to the bulk's HSE06 band edges through the electrostatic potential in that middle, with spin–orbit coupling in the valence edge. It and the interface energy are means of the cell's two interfaces. The interface energy is against the bulk semiconductor and the strained contact, whose strain energy is the learned potential's, at the chemical potentials given, which are in the middle of any range that is left free, and against the pure element for any added atoms. That with no reservoir has each cell at the potentials that favour it least, of those that the two crystals allow. A relaxation has settled once its forces are under 0.12 eV/Å and the next step promises under 0.03 eV, or once they are under 0.35 eV/Å and two steps have gained under 0.03 eV.", "check_against_measurements": {"summary": "This method failed its comparison with measurements on such contacts. Against published barriers of 12 compound contacts on Si and Ge, half of them sputtered nitrides and most with one reading, it was 0.30 eV off (root mean square). The difference between two contacts was 0.36 eV off, which is worse than the 0.26 eV of predicting none, and had the right sign in only 7 of 18 pairs that differ by 0.2 eV or more. Three of the nitrides, including the worst miss, had an amorphous layer at the interface, which the calculation lacks, but it fails without them too. SiGe and interface energies are unchecked. So these values are this method's, and aren't known to be a real contact's.", "properties": {}}, "notes": ["every interface is clean and at 0 K; the search lets the outer 3 to 4 Å of each crystal mix, which for a reactive metal can take up most or all of the contact, as that may be only 11 Å thick", "the search is short and can miss the lowest arrangement, and the barriers have no image lowering or band bending", "the k-mesh is shifted to leave out the zone's centre, so states at a band's very edge aren't sampled; a negative barrier means that the Fermi level lies in the band, and its size is rough", "VASP supplied the band edges' small steps from the k-mesh to the true extrema, and the spin–orbit shift", "SiGe is an ordered crystal, which stands for the alloy with equal parts"], "caution": "Some of these results are doubtful; see the notes after them.", "electron_barrier_eV": 0.42, "hole_barrier_eV": 0.62, "hse06_band_gap_eV": 1.03, "interface_energy_J_per_m2": 0.5, "interface_energy_with_no_reservoir_J_per_m2": 1.25, "values_are": "means over the cells", "cells_without_a_result": 0, "barrier_standard_error_eV": 0.12, "barrier_standard_error_is": "from these cells' scatter", "chemical_potentials_against_the_elements_eV": {"Si": 0.01, "Ge": 0.01, "Y": -1.19, "Ga": -0.59}, "cells": [{"contact_face": "(10-10)", "contact_strains_percent": [-5.2, -6.1], "area_angstrom2": 61.5, "formula": "Ga24Ge31Si33Y16", "electron_barrier_eV": 0.07, "hole_barrier_eV": 0.97, "interface_energy_J_per_m2": 0.32, "k_mesh": [4, 4, 1], "largest_force_eV_per_angstrom": 0.024, "relaxation_settled": true, "thickest_mixed_layer_angstrom": 0.0, "contact_atoms": 40, "contact_atoms_over_3.6_angstrom_from_the_semiconductors": 24, "structure_from_the_learned_potential": {"lattice_angstrom": [[7.841, 0.0, 0.0], [0.0, 7.841, 0.0], [-0.009, 3.909, 34.484]], "species": ["Ga", "Ga", "Ga", "Ga", "Ga", "Ga", "Ga", "Ga", "Y", "Y", "Y", "Y", "Si", "Ge", "Ge", "Ge", "Si", "Si", "Si", "Si", "Ge", "Ge", "Ge", "Ge", "Si", "Si", "Si", "Si", "Ge", "Ge", "Ge", "Ge", "Si", "Si", "Si", "Si", "Ge", "Ge", "Ge", "Ge", "Si", "Si", "Si", "Si", "Ge", "Ge", "Ge", "Ge", "Si", "Si", "Si", "Si", "Ge", "Ge", "Ge", "Ge", "Si", "Si", "Si", "Si", "Ge", "Ge", "Ge", "Ge", "Si", "Si", "Si", "Si", "Ge", "Ge", "Ge", "Ge", "Si", "Si", "Si", "Si", "Y", "Y", "Y", "Y", "Ga", "Ga", "Ga", "Ga", "Ga", "Ga", "Ga", "Ga", "Y", "Y", "Y", "Y", "Ga", "Ga", "Ga", "Ga", "Ga", "Ga", "Ga", "Ga", "Y", "Y", "Y", "Y"], "cartesian_positions_angstrom": [[0.006, 0.013, -14.182], [0.006, 3.934, -14.182], [3.927, 0.005, -14.177], [3.927, 3.943, -14.177], [3.919, 1.974, -12.88], [7.839, 1.974, -12.876], [7.839, 5.895, -12.875], [3.919, 5.895, -12.84], [5.885, 3.936, -11.725], [1.963, 3.935, -11.726], [5.884, 0.014, -11.724], [1.964, 0.014, -11.725], [3.926, 5.895, -10.434], [3.927, 1.976, -10.415], [7.847, 5.898, -10.416], [7.848, 1.978, -10.413], [2.003, 5.882, -9.076], [5.849, 5.882, -9.076], [1.965, 1.961, -9.035], [5.887, 1.961, -9.036], [1.964, 3.932, -7.634], [5.879, 7.832, -7.634], [1.964, 7.831, -7.634], [5.88, 3.931, -7.633], [3.921, 3.922, -6.242], [3.921, 0.0, -6.242], [0.001, 3.925, -6.246], [0.0, -0.003, -6.246], [3.921, 5.881, -4.852], [3.921, 1.96, -4.852], [0.0, 5.881, -4.852], [0.0, 1.96, -4.852], [5.881, 1.96, -3.465], [5.881, 5.881, -3.465], [1.96, 1.96, -3.465], [1.96, 5.881, -3.465], [5.881, 3.921, -2.079], [5.881, 0.0, -2.079], [1.96, 3.921, -2.079], [1.96, 0.0, -2.079], [0.0, 0.0, -0.693], [0.0, 3.921, -0.693], [3.921, 0.0, -0.693], [3.921, 3.921, -0.693], [0.0, 1.96, 0.693], [0.0, 5.881, 0.693], [3.921, 1.96, 0.693], [3.921, 5.881, 0.693], [1.96, 5.881, 2.079], [1.96, 1.96, 2.079], [5.881, 5.881, 2.079], [5.881, 1.96, 2.079], [1.96, 0.0, 3.465], [1.96, 3.921, 3.465], [5.881, 0.0, 3.465], [5.881, 3.921, 3.465], [3.921, 3.921, 4.852], [3.921, 0.0, 4.852], [7.841, 3.921, 4.852], [7.841, 0.0, 4.852], [3.921, 5.88, 6.245], [3.921, 1.959, 6.245], [7.842, 5.88, 6.245], [7.842, 1.959, 6.246], [5.881, 5.877, 7.639], [1.961, 5.877, 7.639], [1.961, 1.956, 7.64], [5.881, 1.956, 7.639], [5.877, 3.916, 9.03], [1.956, 7.836, 9.03], [1.956, 3.916, 9.031], [5.877, 7.836, 9.03], [3.914, 3.92, 10.457], [7.835, 3.92, 10.457], [7.835, 7.841, 10.457], [3.915, 7.841, 10.457], [5.874, 1.96, 11.688], [1.953, 1.96, 11.688], [5.874, 5.88, 11.688], [1.953, 5.881, 11.688], [3.911, 3.923, 12.841], [-0.009, 7.842, 12.841], [-0.009, 3.922, 12.841], [3.911, 7.842, 12.841], [7.834, 5.882, 14.158], [3.915, 5.882, 14.159], [3.915, 1.961, 14.157], [7.835, 1.961, 14.157], [5.877, 7.842, 15.349], [5.877, 3.921, 15.349], [1.957, 7.842, 15.348], [1.957, 3.921, 15.348], [7.838, 5.883, 16.582], [7.838, 1.963, 16.58], [3.916, 5.883, 16.585], [3.916, 1.963, 16.581], [7.832, 7.844, 17.875], [7.832, 3.922, 17.875], [3.911, 7.845, 17.879], [3.911, 3.921, 17.879], [5.876, 1.961, 19.116], [5.876, 5.882, 19.116], [1.957, 1.961, 19.117], [1.957, 5.882, 19.117]]}, "structure_relaxed_in_r2scan": {"lattice_angstrom": [[7.841, 0.0, 0.0], [0.0, 7.841, 0.0], [-0.008, 3.911, 34.469]], "species": ["Ga", "Ga", "Ga", "Ga", "Ga", "Ga", "Ga", "Ga", "Y", "Y", "Y", "Y", "Si", "Ge", "Ge", "Ge", "Si", "Si", "Si", "Si", "Ge", "Ge", "Ge", "Ge", "Si", "Si", "Si", "Si", "Ge", "Ge", "Ge", "Ge", "Si", "Si", "Si", "Si", "Ge", "Ge", "Ge", "Ge", "Si", "Si", "Si", "Si", "Ge", "Ge", "Ge", "Ge", "Si", "Si", "Si", "Si", "Ge", "Ge", "Ge", "Ge", "Si", "Si", "Si", "Si", "Ge", "Ge", "Ge", "Ge", "Si", "Si", "Si", "Si", "Ge", "Ge", "Ge", "Ge", "Si", "Si", "Si", "Si", "Y", "Y", "Y", "Y", "Ga", "Ga", "Ga", "Ga", "Ga", "Ga", "Ga", "Ga", "Y", "Y", "Y", "Y", "Ga", "Ga", "Ga", "Ga", "Ga", "Ga", "Ga", "Ga", "Y", "Y", "Y", "Y"], "cartesian_positions_angstrom": [[0.004, 0.009, -14.186], [0.004, 3.932, -14.186], [3.924, 0.003, -14.183], [3.924, 3.939, -14.183], [3.918, 1.971, -12.898], [7.838, 1.97, -12.891], [7.838, 5.891, -12.889], [3.918, 5.892, -12.862], [5.881, 3.934, -11.718], [1.96, 3.934, -11.718], [5.881, 0.009, -11.718], [1.96, 0.009, -11.718], [3.922, 5.893, -10.466], [3.922, 1.974, -10.436], [7.842, 5.898, -10.432], [7.842, 1.978, -10.432], [2.004, 5.884, -9.067], [5.84, 5.884, -9.067], [1.963, 1.963, -9.032], [5.88, 1.963, -9.032], [1.966, 3.93, -7.641], [5.879, 7.834, -7.641], [1.966, 7.834, -7.641], [5.879, 3.93, -7.641], [3.922, 3.921, -6.244], [3.922, 0.0, -6.244], [0.001, 3.925, -6.25], [0.002, -0.004, -6.25], [3.921, 5.881, -4.852], [3.921, 1.96, -4.852], [0.0, 5.881, -4.852], [0.0, 1.96, -4.852], [5.881, 1.96, -3.465], [5.881, 5.881, -3.465], [1.96, 1.96, -3.465], [1.96, 5.881, -3.465], [5.881, 3.921, -2.079], [5.881, 0.0, -2.079], [1.96, 3.921, -2.079], [1.96, 0.0, -2.079], [0.0, 0.0, -0.693], [0.0, 3.921, -0.693], [3.921, 0.0, -0.693], [3.921, 3.921, -0.693], [0.0, 1.96, 0.693], [0.0, 5.881, 0.693], [3.921, 1.96, 0.693], [3.921, 5.881, 0.693], [1.96, 5.881, 2.079], [1.96, 1.96, 2.079], [5.881, 5.881, 2.079], [5.881, 1.96, 2.079], [1.96, 0.0, 3.465], [1.96, 3.921, 3.465], [5.881, 0.0, 3.465], [5.881, 3.921, 3.465], [3.921, 3.921, 4.852], [3.921, 0.0, 4.852], [7.841, 3.921, 4.852], [7.841, 0.0, 4.852], [3.918, 5.881, 6.25], [3.918, 1.96, 6.25], [7.839, 5.881, 6.25], [7.839, 1.96, 6.25], [5.878, 5.88, 7.64], [1.958, 5.88, 7.64], [1.958, 1.96, 7.64], [5.878, 1.96, 7.64], [5.877, 3.92, 9.038], [1.956, 7.841, 9.038], [1.956, 3.92, 9.038], [5.877, 7.841, 9.038], [3.916, 3.922, 10.479], [7.837, 3.921, 10.479], [7.837, 7.844, 10.479], [3.916, 7.843, 10.479], [5.875, 1.961, 11.687], [1.955, 1.961, 11.687], [5.875, 5.882, 11.686], [1.954, 5.882, 11.686], [3.914, 3.922, 12.862], [-0.007, 7.842, 12.861], [-0.007, 3.922, 12.861], [3.913, 7.842, 12.862], [7.836, 5.882, 14.167], [3.916, 5.882, 14.167], [3.916, 1.961, 14.166], [7.836, 1.961, 14.166], [5.875, 7.842, 15.354], [5.875, 3.922, 15.354], [1.954, 7.842, 15.354], [1.954, 3.922, 15.354], [7.836, 5.882, 16.58], [7.836, 1.961, 16.578], [3.915, 5.882, 16.58], [3.915, 1.962, 16.579], [7.833, 7.843, 17.871], [7.833, 3.921, 17.871], [3.912, 7.843, 17.872], [3.912, 3.921, 17.872], [5.872, 1.961, 19.1], [5.872, 5.882, 19.101], [1.955, 1.961, 19.1], [1.955, 5.882, 19.101]]}}, {"contact_face": "(10-11)", "contact_strains_percent": [6.6, -5.7], "area_angstrom2": 46.1, "formula": "Ga20Ge26Si23Y15", "electron_barrier_eV": 0.52, "hole_barrier_eV": 0.52, "interface_energy_J_per_m2": 0.46, "rough_electron_barriers_at_the_semiconductors_upper_and_lower_faces_from_the_field_in_its_middle_eV": [0.32, 0.71], "k_mesh": [6, 4, 1], "largest_force_eV_per_angstrom": 0.051, "relaxation_settled": true, "thickest_mixed_layer_angstrom": 2.7, "contact_atoms": 35, "contact_atoms_over_3.6_angstrom_from_the_semiconductors": 21, "structure_from_the_learned_potential": {"lattice_angstrom": [[3.921, 3.921, 0.0], [-7.841, 3.921, 0.0], [-3.088, 0.433, 38.408]], "species": ["Ga", "Ga", "Y", "Y", "Ga", "Ga", "Ga", "Ga", "Y", "Y", "Ge", "Ge", "Y", "Ge", "Si", "Si", "Si", "Y", "Ge", "Ge", "Ge", "Si", "Si", "Si", "Ge", "Ge", "Ge", "Si", "Si", "Si", "Ge", "Ge", "Ge", "Si", "Si", "Si", "Ge", "Ge", "Ge", "Si", "Si", "Si", "Ge", "Ge", "Ge", "Si", "Si", "Si", "Ge", "Ge", "Ge", "Si", "Si", "Si", "Ge", "Ge", "Ge", "Y", "Si", "Si", "Ge", "Ge", "Y", "Y", "Ga", "Ga", "Ga", "Ga", "Y", "Y", "Ga", "Ga", "Ga", "Ga", "Y", "Y", "Ga", "Ga", "Ga", "Ga", "Y", "Y", "Ga", "Ga"], "cartesian_positions_angstrom": [[2.495, 2.596, -15.572], [-1.434, 4.631, -15.48], [-6.519, 3.72, -15.038], [-2.558, 1.774, -15.12], [0.184, 2.827, -14.775], [-3.726, 4.792, -14.631], [-0.233, 1.305, -12.854], [-4.514, 3.257, -12.835], [2.343, 2.648, -12.52], [-1.435, 4.379, -12.354], [-2.671, 1.591, -12.208], [-3.888, 5.001, -10.618], [-6.541, 3.702, -10.743], [0.016, 2.603, -10.392], [-1.363, 0.601, -10.271], [-2.115, 5.487, -9.006], [-5.707, 6.032, -9.194], [0.59, 6.283, -9.46], [-1.876, 3.69, -7.475], [2.039, 4.061, -7.709], [-5.923, 3.878, -7.749], [-3.945, 3.908, -6.268], [0.036, 0.019, -6.266], [0.099, 3.922, -6.229], [-3.921, 5.881, -4.852], [0.0, 1.96, -4.852], [-3.921, 1.96, -4.852], [-1.96, 1.96, -3.465], [-1.96, 5.881, -3.465], [1.96, 1.96, -3.465], [-1.96, 3.921, -2.079], [-5.881, 3.921, -2.079], [1.96, 3.921, -2.079], [0.0, 0.0, -0.693], [0.0, 3.921, -0.693], [-3.921, 3.921, -0.693], [0.0, 1.96, 0.693], [-3.921, 1.96, 0.693], [-3.921, 5.881, 0.693], [-1.96, 5.881, 2.079], [1.96, 1.96, 2.079], [-1.96, 1.96, 2.079], [-5.881, 3.921, 3.465], [1.96, 3.921, 3.465], [-1.96, 3.921, 3.465], [0.0, 3.921, 4.852], [-3.921, 3.921, 4.852], [0.0, 0.0, 4.852], [-3.838, 1.955, 6.272], [-3.934, 5.878, 6.23], [-0.028, 1.965, 6.226], [1.905, 1.978, 7.581], [-1.932, 5.832, 7.582], [-1.873, 1.92, 7.777], [-5.942, 3.92, 8.912], [1.901, 3.723, 9.199], [-1.802, 4.039, 9.21], [-3.643, 1.936, 10.109], [-4.021, 4.785, 10.156], [-3.843, 7.125, 10.334], [-1.011, 2.156, 11.906], [-4.789, 3.852, 12.283], [1.698, 3.095, 12.411], [-2.083, 4.912, 12.622], [-7.274, 4.124, 12.663], [-3.184, 2.034, 13.032], [-3.754, 6.789, 14.79], [0.153, 4.762, 15.02], [-1.002, 1.866, 15.193], [-4.938, 3.867, 15.244], [1.75, 2.872, 15.498], [-2.201, 4.918, 15.615], [1.219, 1.65, 17.551], [-2.728, 3.56, 17.55], [0.05, 4.624, 17.962], [-3.863, 6.613, 17.876], [-1.095, 1.794, 18.313], [-5.026, 3.788, 18.346], [2.271, 4.287, 20.203], [-1.676, 6.238, 20.187], [-2.807, 3.42, 20.606], [1.118, 1.456, 20.629], [-0.016, 4.52, 21.025], [-3.958, 6.474, 21.026]]}, "structure_relaxed_in_r2scan": {"lattice_angstrom": [[3.921, 3.921, 0.0], [-7.841, 3.921, 0.0], [-3.105, 0.559, 38.456]], "species": ["Ga", "Ga", "Y", "Y", "Ga", "Ga", "Ga", "Ga", "Y", "Y", "Ge", "Ge", "Y", "Ge", "Si", "Si", "Si", "Y", "Ge", "Ge", "Ge", "Si", "Si", "Si", "Ge", "Ge", "Ge", "Si", "Si", "Si", "Ge", "Ge", "Ge", "Si", "Si", "Si", "Ge", "Ge", "Ge", "Si", "Si", "Si", "Ge", "Ge", "Ge", "Si", "Si", "Si", "Ge", "Ge", "Ge", "Si", "Si", "Si", "Ge", "Ge", "Ge", "Y", "Si", "Si", "Ge", "Ge", "Y", "Y", "Ga", "Ga", "Ga", "Ga", "Y", "Y", "Ga", "Ga", "Ga", "Ga", "Y", "Y", "Ga", "Ga", "Ga", "Ga", "Y", "Y", "Ga", "Ga"], "cartesian_positions_angstrom": [[2.52, 2.584, -15.544], [-1.425, 4.604, -15.468], [-6.503, 3.717, -15.073], [-2.545, 1.736, -15.127], [0.194, 2.797, -14.78], [-3.72, 4.768, -14.633], [-0.231, 1.302, -12.848], [-4.506, 3.242, -12.826], [2.363, 2.636, -12.494], [-1.425, 4.356, -12.354], [-2.67, 1.558, -12.184], [-3.87, 4.995, -10.619], [-6.52, 3.678, -10.666], [0.011, 2.622, -10.379], [-1.331, 0.588, -10.249], [-2.064, 5.4, -9.054], [-5.701, 6.06, -9.208], [0.611, 6.28, -9.482], [-1.895, 3.652, -7.444], [2.009, 4.075, -7.712], [-5.914, 3.867, -7.751], [-3.948, 3.915, -6.248], [0.021, 0.021, -6.269], [0.079, 3.92, -6.222], [-3.921, 5.881, -4.852], [0.0, 1.96, -4.852], [-3.921, 1.96, -4.852], [-1.96, 1.96, -3.465], [-1.96, 5.881, -3.465], [1.96, 1.96, -3.465], [-1.96, 3.921, -2.079], [-5.881, 3.921, -2.079], [1.96, 3.921, -2.079], [0.0, 0.0, -0.693], [0.0, 3.921, -0.693], [-3.921, 3.921, -0.693], [0.0, 1.96, 0.693], [-3.921, 1.96, 0.693], [-3.921, 5.881, 0.693], [-1.96, 5.881, 2.079], [1.96, 1.96, 2.079], [-1.96, 1.96, 2.079], [-5.881, 3.921, 3.465], [1.96, 3.921, 3.465], [-1.96, 3.921, 3.465], [0.0, 3.921, 4.852], [-3.921, 3.921, 4.852], [0.0, 0.0, 4.852], [-3.848, 1.954, 6.273], [-3.94, 5.881, 6.219], [-0.024, 1.974, 6.229], [1.916, 1.987, 7.581], [-1.952, 5.826, 7.564], [-1.876, 1.917, 7.762], [-5.938, 3.916, 8.896], [1.919, 3.726, 9.205], [-1.78, 4.032, 9.192], [-3.621, 1.922, 10.111], [-3.995, 4.769, 10.104], [-3.817, 7.118, 10.335], [-1.015, 2.176, 11.87], [-4.803, 3.832, 12.231], [1.708, 3.114, 12.393], [-2.099, 4.918, 12.581], [-7.26, 4.131, 12.691], [-3.191, 2.03, 13.024], [-3.77, 6.72, 14.758], [0.153, 4.733, 14.993], [-0.995, 1.829, 15.161], [-4.946, 3.832, 15.207], [1.743, 2.871, 15.491], [-2.194, 4.905, 15.615], [1.216, 1.611, 17.526], [-2.733, 3.514, 17.527], [0.029, 4.605, 17.958], [-3.866, 6.584, 17.884], [-1.102, 1.75, 18.284], [-5.029, 3.762, 18.337], [2.265, 4.308, 20.216], [-1.677, 6.263, 20.215], [-2.815, 3.441, 20.619], [1.097, 1.485, 20.663], [-0.033, 4.533, 21.02], [-3.968, 6.478, 21.028]]}}, {"contact_face": "(10-11)", "contact_strains_percent": [6.9, -6.0], "area_angstrom2": 92.2, "formula": "Ga39Ge61Si55Y24", "electron_barrier_eV": 0.64, "hole_barrier_eV": 0.39, "interface_energy_J_per_m2": 0.65, "rough_electron_barriers_at_the_semiconductors_upper_and_lower_faces_from_the_field_in_its_middle_eV": [0.46, 0.82], "k_mesh": [4, 4, 1], "largest_force_eV_per_angstrom": 0.056, "relaxation_settled": true, "thickest_mixed_layer_angstrom": 0.7, "contact_atoms": 63, "contact_atoms_over_3.6_angstrom_from_the_semiconductors": 42, "structure_from_the_learned_potential": {"lattice_angstrom": [[3.921, 7.841, 0.0], [-7.841, 7.841, 0.0], [-1.258, 0.81, 41.724]], "species": ["Y", "Y", "Y", "Y", "Ga", "Ga", "Ga", "Ga", "Ga", "Ga", "Ge", "Ga", "Y", "Y", "Y", "Y", "Ge", "Ge", "Ge", "Ge", "Ge", "Si", "Si", "Si", "Si", "Si", "Si", "Ge", "Ge", "Ge", "Ge", "Ge", "Ge", "Si", "Si", "Si", "Si", "Si", "Si", "Ge", "Ge", "Ge", "Ge", "Ge", "Ge", "Si", "Si", "Si", "Si", "Si", "Si", "Ge", "Ge", "Ge", "Ge", "Ge", "Ge", "Si", "Si", "Si", "Si", "Si", "Si", "Ge", "Ge", "Ge", "Ge", "Ge", "Ge", "Si", "Si", "Si", "Si", "Si", "Si", "Ge", "Ge", "Ge", "Ge", "Ge", "Ge", "Si", "Si", "Si", "Si", "Si", "Si", "Ge", "Ge", "Ge", "Ge", "Ge", "Ge", "Si", "Si", "Si", "Si", "Si", "Si", "Ge", "Ge", "Ge", "Ge", "Ge", "Ge", "Si", "Si", "Si", "Si", "Si", "Si", "Ge", "Ge", "Ge", "Ge", "Ge", "Ge", "Si", "Si", "Si", "Si", "Si", "Si", "Ge", "Ge", "Ge", "Ge", "Ge", "Ge", "Ge", "Si", "Y", "Y", "Y", "Y", "Ga", "Ga", "Ga", "Ga", "Ga", "Ga", "Ga", "Ga", "Y", "Y", "Y", "Y", "Ga", "Ga", "Ga", "Ga", "Ga", "Ga", "Ga", "Ga", "Y", "Y", "Y", "Y", "Ga", "Ga", "Ga", "Ga", "Ga", "Ga", "Ga", "Ga", "Y", "Y", "Y", "Y", "Ga", "Ga", "Ga", "Ga", "Ga", "Ga", "Ga", "Ga"], "cartesian_positions_angstrom": [[-6.861, 7.876, -17.094], [-0.981, 7.932, -17.09], [-1.946, 11.803, -17.057], [0.027, 3.947, -17.053], [0.922, 10.831, -16.643], [-4.92, 10.793, -16.557], [1.94, 6.897, -16.475], [-3.951, 6.917, -16.412], [-5.774, 6.068, -14.925], [-6.568, 9.959, -14.877], [-0.658, 9.957, -14.882], [0.114, 6.239, -14.856], [2.25, 9.269, -14.517], [-2.728, 5.086, -14.451], [-4.72, 12.866, -14.447], [-3.568, 9.328, -14.441], [-0.063, 3.937, -13.843], [-1.828, 11.788, -13.533], [-1.553, 7.72, -13.374], [-6.045, 7.947, -13.322], [1.92, 7.0, -12.809], [-3.814, 3.931, -12.019], [-3.904, 7.815, -11.935], [3.899, 7.864, -11.766], [-4.604, 11.759, -11.764], [0.065, 7.82, -11.651], [0.811, 3.991, -11.621], [-3.964, 5.833, -10.523], [-3.965, 9.782, -10.482], [0.024, 9.897, -10.468], [0.06, 2.014, -10.414], [-3.945, 13.689, -10.388], [0.011, 5.857, -10.301], [-1.976, 9.825, -9.104], [-1.937, 2.026, -9.056], [-1.956, 13.699, -9.049], [-2.023, 5.856, -9.052], [-5.86, 9.742, -8.985], [1.973, 5.931, -8.936], [-1.97, 7.852, -7.691], [-1.962, 11.747, -7.653], [-1.974, 3.938, -7.616], [-5.866, 11.749, -7.625], [-5.881, 7.794, -7.612], [1.968, 7.912, -7.614], [0.001, 0.005, -6.229], [0.005, 3.923, -6.244], [-0.016, 7.854, -6.26], [-3.935, 3.914, -6.239], [-3.909, 7.838, -6.25], [-3.914, 11.759, -6.242], [0.0, 1.96, -4.852], [0.0, 5.881, -4.852], [0.0, 9.802, -4.852], [-3.921, 5.881, -4.852], [-3.921, 9.802, -4.852], [-3.921, 13.722, -4.852], [-1.96, 13.722, -3.465], [-5.881, 9.802, -3.465], [1.96, 5.881, -3.465], [1.96, 9.802, -3.465], [-1.96, 5.881, -3.465], [-1.96, 9.802, -3.465], [-5.881, 7.841, -2.079], [1.96, 3.921, -2.079], [1.96, 7.841, -2.079], [-1.96, 3.921, -2.079], [-1.96, 7.841, -2.079], [-1.96, 11.762, -2.079], [-3.921, 3.921, -0.693], [-3.921, 7.841, -0.693], [-3.921, 11.762, -0.693], [0.0, 0.0, -0.693], [0.0, 3.921, -0.693], [0.0, 7.841, -0.693], [-3.921, 5.881, 0.693], [-3.921, 9.802, 0.693], [-3.921, 13.722, 0.693], [0.0, 1.96, 0.693], [0.0, 5.881, 0.693], [0.0, 9.802, 0.693], [1.96, 9.802, 2.079], [-1.96, 5.881, 2.079], [-1.96, 9.802, 2.079], [-5.881, 5.881, 2.079], [-5.881, 9.802, 2.079], [1.96, 5.881, 2.079], [-1.96, 3.921, 3.465], [-1.96, 7.841, 3.465], [-1.96, 11.762, 3.465], [-5.881, 7.841, 3.465], [1.96, 3.921, 3.465], [1.96, 7.841, 3.465], [0.0, 0.0, 4.852], [0.0, 3.921, 4.852], [0.0, 7.841, 4.852], [-3.921, 3.921, 4.852], [-3.921, 7.841, 4.852], [-3.921, 11.762, 4.852], [-0.008, 1.96, 6.239], [0.004, 5.88, 6.226], [-0.006, 9.805, 6.257], [-3.926, 5.888, 6.236], [-3.916, 9.801, 6.265], [-3.91, 13.708, 6.235], [1.965, 5.814, 7.603], [-1.958, 5.927, 7.606], [-1.96, 1.961, 7.643], [-5.899, 9.805, 7.64], [-5.879, 5.879, 7.643], [-1.954, 9.786, 7.685], [1.996, 7.766, 8.938], [-1.954, 3.988, 8.97], [-5.882, 7.851, 9.018], [-1.988, 11.772, 9.048], [1.896, 3.891, 9.075], [-1.914, 7.819, 9.091], [-3.896, 3.962, 10.378], [-0.016, 0.025, 10.394], [0.126, 7.676, 10.426], [-3.934, 7.887, 10.424], [-3.958, 11.814, 10.439], [-0.097, 3.989, 10.501], [0.481, 9.746, 11.571], [-0.554, 1.978, 11.704], [-3.821, 5.914, 11.814], [-3.845, 9.868, 11.841], [-4.098, 13.827, 11.852], [0.207, 5.808, 12.079], [-1.511, 9.269, 13.028], [-2.053, 13.346, 13.133], [1.701, 7.873, 13.634], [-5.219, 11.911, 13.699], [-3.261, 3.981, 13.776], [-4.313, 7.982, 13.893], [-1.189, 6.885, 14.002], [0.303, 2.098, 13.978], [-7.104, 7.297, 14.446], [-2.128, 11.212, 14.412], [-1.752, 2.308, 15.653], [2.898, 6.244, 15.804], [-2.844, 6.267, 15.773], [-3.881, 10.26, 15.849], [-0.906, 9.215, 16.316], [0.034, 5.286, 16.445], [-1.922, 13.237, 16.462], [-6.782, 9.254, 16.628], [2.007, 8.135, 17.001], [-2.782, 4.147, 16.941], [-3.784, 8.14, 17.01], [-4.876, 12.051, 17.052], [-5.546, 7.494, 18.63], [1.241, 3.589, 18.64], [0.243, 7.482, 18.54], [-0.681, 11.398, 18.5], [-3.624, 10.358, 19.157], [3.208, 6.425, 19.15], [-1.684, 2.474, 19.145], [-2.646, 6.395, 19.14], [-6.557, 9.322, 19.795], [0.27, 5.424, 19.782], [-0.695, 9.33, 19.726], [-1.658, 13.208, 19.742], [-2.441, 8.618, 21.274], [-3.425, 12.538, 21.306], [3.425, 8.592, 21.294], [-1.493, 4.68, 21.3], [-0.484, 11.509, 21.893], [-5.38, 7.576, 21.9], [1.472, 3.674, 21.907], [0.505, 7.618, 21.858], [-3.419, 10.436, 22.475], [3.453, 6.521, 22.513], [-1.439, 2.595, 22.481], [-2.391, 6.549, 22.486], [0.708, 9.77, 24.018], [-4.14, 5.958, 24.069], [-5.189, 9.756, 24.021], [1.606, 5.87, 23.996]]}, "structure_relaxed_in_r2scan": {"lattice_angstrom": [[3.921, 7.841, 0.0], [-7.841, 7.841, 0.0], [-1.517, 0.713, 41.665]], "species": ["Y", "Y", "Y", "Y", "Ga", "Ga", "Ga", "Ga", "Ga", "Ga", "Ge", "Ga", "Y", "Y", "Y", "Y", "Ge", "Ge", "Ge", "Ge", "Ge", "Si", "Si", "Si", "Si", "Si", "Si", "Ge", "Ge", "Ge", "Ge", "Ge", "Ge", "Si", "Si", "Si", "Si", "Si", "Si", "Ge", "Ge", "Ge", "Ge", "Ge", "Ge", "Si", "Si", "Si", "Si", "Si", "Si", "Ge", "Ge", "Ge", "Ge", "Ge", "Ge", "Si", "Si", "Si", "Si", "Si", "Si", "Ge", "Ge", "Ge", "Ge", "Ge", "Ge", "Si", "Si", "Si", "Si", "Si", "Si", "Ge", "Ge", "Ge", "Ge", "Ge", "Ge", "Si", "Si", "Si", "Si", "Si", "Si", "Ge", "Ge", "Ge", "Ge", "Ge", "Ge", "Si", "Si", "Si", "Si", "Si", "Si", "Ge", "Ge", "Ge", "Ge", "Ge", "Ge", "Si", "Si", "Si", "Si", "Si", "Si", "Ge", "Ge", "Ge", "Ge", "Ge", "Ge", "Si", "Si", "Si", "Si", "Si", "Si", "Ge", "Ge", "Ge", "Ge", "Ge", "Ge", "Ge", "Si", "Y", "Y", "Y", "Y", "Ga", "Ga", "Ga", "Ga", "Ga", "Ga", "Ga", "Ga", "Y", "Y", "Y", "Y", "Ga", "Ga", "Ga", "Ga", "Ga", "Ga", "Ga", "Ga", "Y", "Y", "Y", "Y", "Ga", "Ga", "Ga", "Ga", "Ga", "Ga", "Ga", "Ga", "Y", "Y", "Y", "Y", "Ga", "Ga", "Ga", "Ga", "Ga", "Ga", "Ga", "Ga"], "cartesian_positions_angstrom": [[-6.715, 7.955, -17.05], [-0.875, 7.993, -16.99], [-1.834, 11.862, -16.951], [0.141, 3.993, -17.002], [0.981, 10.861, -16.654], [-4.878, 10.819, -16.509], [1.901, 6.885, -16.514], [-3.927, 6.922, -16.433], [-5.706, 6.144, -14.884], [-6.505, 10.007, -14.812], [-0.542, 9.981, -14.861], [0.218, 6.234, -14.771], [2.304, 9.289, -14.447], [-2.706, 5.046, -14.397], [-4.619, 12.928, -14.38], [-3.508, 9.527, -14.198], [-0.062, 3.927, -13.814], [-1.702, 11.827, -13.604], [-1.697, 7.602, -13.31], [-5.993, 7.99, -13.285], [1.899, 6.96, -12.756], [-3.773, 3.92, -11.958], [-3.909, 7.801, -11.836], [3.922, 7.837, -11.75], [-4.694, 11.709, -11.756], [-0.005, 7.818, -11.665], [0.751, 3.941, -11.568], [-3.977, 5.81, -10.465], [-3.974, 9.794, -10.444], [-0.014, 9.876, -10.455], [0.002, 1.977, -10.382], [-3.942, 13.64, -10.417], [-0.009, 5.845, -10.301], [-1.985, 9.823, -9.072], [-1.983, 1.994, -9.031], [-1.979, 13.685, -9.019], [-2.026, 5.854, -9.025], [-5.888, 9.724, -8.982], [1.973, 5.924, -8.964], [-1.98, 7.849, -7.673], [-1.966, 11.74, -7.628], [-1.983, 3.922, -7.612], [-5.872, 11.746, -7.641], [-5.897, 7.792, -7.602], [1.954, 7.885, -7.608], [-0.01, 0.004, -6.226], [0.002, 3.922, -6.249], [-0.024, 7.846, -6.251], [-3.934, 3.913, -6.231], [-3.92, 7.837, -6.244], [-3.924, 11.757, -6.239], [0.0, 1.96, -4.852], [0.0, 5.881, -4.852], [0.0, 9.802, -4.852], [-3.921, 5.881, -4.852], [-3.921, 9.802, -4.852], [-3.921, 13.722, -4.852], [-1.96, 13.722, -3.465], [-5.881, 9.802, -3.465], [1.96, 5.881, -3.465], [1.96, 9.802, -3.465], [-1.96, 5.881, -3.465], [-1.96, 9.802, -3.465], [-5.881, 7.841, -2.079], [1.96, 3.921, -2.079], [1.96, 7.841, -2.079], [-1.96, 3.921, -2.079], [-1.96, 7.841, -2.079], [-1.96, 11.762, -2.079], [-3.921, 3.921, -0.693], [-3.921, 7.841, -0.693], [-3.921, 11.762, -0.693], [0.0, 0.0, -0.693], [0.0, 3.921, -0.693], [0.0, 7.841, -0.693], [-3.921, 5.881, 0.693], [-3.921, 9.802, 0.693], [-3.921, 13.722, 0.693], [0.0, 1.96, 0.693], [0.0, 5.881, 0.693], [0.0, 9.802, 0.693], [1.96, 9.802, 2.079], [-1.96, 5.881, 2.079], [-1.96, 9.802, 2.079], [-5.881, 5.881, 2.079], [-5.881, 9.802, 2.079], [1.96, 5.881, 2.079], [-1.96, 3.921, 3.465], [-1.96, 7.841, 3.465], [-1.96, 11.762, 3.465], [-5.881, 7.841, 3.465], [1.96, 3.921, 3.465], [1.96, 7.841, 3.465], [0.0, 0.0, 4.852], [0.0, 3.921, 4.852], [0.0, 7.841, 4.852], [-3.921, 3.921, 4.852], [-3.921, 7.841, 4.852], [-3.921, 11.762, 4.852], [-0.011, 1.962, 6.231], [0.001, 5.884, 6.224], [-0.004, 9.803, 6.252], [-3.924, 5.89, 6.232], [-3.914, 9.802, 6.258], [-3.913, 13.707, 6.231], [1.962, 5.827, 7.595], [-1.96, 5.925, 7.603], [-1.959, 1.956, 7.632], [-5.9, 9.825, 7.619], [-5.878, 5.88, 7.628], [-1.953, 9.785, 7.675], [1.993, 7.773, 8.943], [-1.952, 3.979, 8.958], [-5.885, 7.868, 8.975], [-1.983, 11.77, 9.036], [1.886, 3.909, 9.06], [-1.916, 7.821, 9.098], [-3.892, 3.959, 10.35], [0.002, 0.051, 10.363], [0.134, 7.688, 10.442], [-3.962, 7.908, 10.395], [-3.965, 11.833, 10.41], [-0.102, 3.994, 10.485], [0.471, 9.766, 11.599], [-0.47, 1.984, 11.718], [-3.842, 5.931, 11.766], [-3.935, 9.878, 11.802], [-4.026, 13.852, 11.818], [0.248, 5.784, 12.106], [-1.528, 9.272, 13.014], [-1.998, 13.347, 13.18], [1.766, 7.904, 13.573], [-5.026, 11.973, 13.686], [-3.177, 4.061, 13.729], [-4.256, 7.998, 13.872], [-1.14, 6.94, 14.002], [0.459, 2.13, 13.958], [-7.037, 7.318, 14.448], [-2.002, 11.206, 14.435], [-1.651, 2.363, 15.636], [2.988, 6.295, 15.841], [-2.734, 6.315, 15.819], [-3.749, 10.303, 15.923], [-0.907, 9.173, 16.303], [0.077, 5.301, 16.422], [-1.887, 13.247, 16.447], [-6.756, 9.227, 16.647], [1.954, 8.158, 16.93], [-2.796, 4.138, 16.883], [-3.886, 8.105, 16.938], [-4.863, 12.065, 17.037], [-5.438, 7.511, 18.729], [1.292, 3.598, 18.652], [0.324, 7.499, 18.594], [-0.588, 11.432, 18.551], [-3.66, 10.341, 19.172], [3.206, 6.448, 19.163], [-1.708, 2.463, 19.146], [-2.636, 6.397, 19.138], [-6.663, 9.283, 19.727], [0.194, 5.381, 19.728], [-0.803, 9.3, 19.65], [-1.761, 13.172, 19.688], [-2.418, 8.641, 21.344], [-3.417, 12.531, 21.358], [3.448, 8.604, 21.358], [-1.474, 4.69, 21.348], [-0.546, 11.466, 21.87], [-5.439, 7.556, 21.915], [1.406, 3.618, 21.911], [0.446, 7.59, 21.845], [-3.569, 10.392, 22.456], [3.309, 6.471, 22.453], [-1.614, 2.545, 22.416], [-2.561, 6.507, 22.411], [0.67, 9.741, 24.096], [-4.141, 5.948, 24.148], [-5.234, 9.75, 24.117], [1.565, 5.839, 24.05]]}}, {"contact_face": "(10-10)", "contact_strains_percent": [5.9, 5.0], "area_angstrom2": 76.9, "formula": "Ga32Ge43Si43Y23", "electron_barrier_eV": 0.44, "hole_barrier_eV": 0.59, "interface_energy_J_per_m2": 0.55, "rough_electron_barriers_at_the_semiconductors_upper_and_lower_faces_from_the_field_in_its_middle_eV": [0.68, 0.2], "k_mesh": [4, 4, 1], "largest_force_eV_per_angstrom": 0.07, "relaxation_settled": true, "thickest_mixed_layer_angstrom": 1.5, "contact_atoms": 55, "contact_atoms_over_3.6_angstrom_from_the_semiconductors": 36, "structure_from_the_learned_potential": {"lattice_angstrom": [[3.921, 7.841, 0.0], [-7.841, 3.921, 0.0], [-0.1, 3.833, 40.36]], "species": ["Ga", "Ga", "Ga", "Ga", "Ga", "Ga", "Ga", "Ga", "Y", "Y", "Y", "Y", "Ge", "Ge", "Ge", "Y", "Y", "Si", "Si", "Si", "Si", "Si", "Ge", "Ge", "Ge", "Ge", "Ge", "Si", "Si", "Si", "Si", "Si", "Ge", "Ge", "Ge", "Ge", "Ge", "Si", "Si", "Si", "Si", "Si", "Ge", "Ge", "Ge", "Ge", "Ge", "Si", "Si", "Si", "Si", "Si", "Ge", "Ge", "Ge", "Ge", "Ge", "Si", "Si", "Si", "Si", "Si", "Ge", "Ge", "Ge", "Ge", "Ge", "Si", "Si", "Si", "Si", "Si", "Ge", "Ge", "Ge", "Ge", "Ge", "Si", "Si", "Si", "Si", "Si", "Ge", "Ge", "Ge", "Ge", "Ge", "Si", "Si", "Si", "Si", "Si", "Ge", "Ge", "Ge", "Ge", "Ge", "Y", "Si", "Si", "Si", "Y", "Y", "Y", "Y", "Ga", "Ga", "Ga", "Ga", "Ga", "Ga", "Ga", "Ga", "Y", "Y", "Y", "Y", "Ga", "Ga", "Ga", "Ga", "Ga", "Ga", "Ga", "Ga", "Y", "Y", "Y", "Y", "Ga", "Ga", "Ga", "Ga", "Ga", "Ga", "Ga", "Ga", "Y", "Y", "Y", "Y"], "cartesian_positions_angstrom": [[-1.723, 9.085, -17.012], [-3.673, 5.273, -16.987], [0.443, 3.255, -16.865], [2.416, 6.953, -16.873], [0.318, 7.98, -16.078], [-1.759, 3.937, -15.93], [-5.678, 5.975, -15.468], [-3.471, 10.079, -15.415], [-4.429, 3.159, -14.985], [-2.434, 6.921, -14.829], [-0.974, 1.179, -14.702], [0.61, 5.355, -14.532], [-4.746, 8.256, -13.934], [-0.12, 8.361, -13.737], [-1.982, 4.24, -13.388], [-2.34, 9.964, -12.555], [-5.923, 5.862, -12.524], [-3.909, 3.817, -12.007], [-0.07, 3.878, -11.969], [-3.669, 7.707, -11.811], [3.375, 7.932, -11.788], [0.956, 7.837, -11.718], [0.098, 5.847, -10.546], [-3.792, 1.934, -10.464], [-3.863, 5.744, -10.422], [-4.056, 9.747, -10.347], [-0.153, 2.02, -10.335], [-1.936, 9.804, -9.122], [-1.869, 5.912, -9.103], [-5.902, 5.864, -9.069], [1.888, 5.821, -8.95], [-2.015, 2.034, -8.882], [-1.955, 7.856, -7.691], [-5.878, 3.902, -7.677], [-5.874, 7.787, -7.603], [1.947, 7.833, -7.602], [-1.947, 4.016, -7.591], [-0.023, 7.841, -6.244], [-3.933, 3.939, -6.246], [-3.898, 7.836, -6.252], [0.012, -0.006, -6.252], [0.01, 3.92, -6.22], [-3.921, 1.96, -4.852], [-3.921, 5.881, -4.852], [-3.921, 9.802, -4.852], [0.0, 1.96, -4.852], [0.0, 5.881, -4.852], [1.96, 5.881, -3.465], [-1.96, 1.96, -3.465], [-1.96, 5.881, -3.465], [-1.96, 9.802, -3.465], [-5.881, 5.881, -3.465], [1.96, 7.841, -2.079], [-1.96, 3.921, -2.079], [-1.96, 7.841, -2.079], [-5.881, 3.921, -2.079], [1.96, 3.921, -2.079], [-3.921, 7.841, -0.693], [0.0, 0.0, -0.693], [0.0, 3.921, -0.693], [0.0, 7.841, -0.693], [-3.921, 3.921, -0.693], [-3.921, 9.802, 0.693], [0.0, 1.96, 0.693], [0.0, 5.881, 0.693], [-3.921, 1.96, 0.693], [-3.921, 5.881, 0.693], [-1.96, 5.881, 2.079], [-1.96, 9.802, 2.079], [-5.881, 5.881, 2.079], [1.96, 5.881, 2.079], [-1.96, 1.96, 2.079], [-1.96, 7.841, 3.465], [-5.881, 3.921, 3.465], [1.96, 3.921, 3.465], [1.96, 7.841, 3.465], [-1.96, 3.921, 3.465], [0.0, 3.921, 4.852], [0.0, 7.841, 4.852], [-3.921, 3.921, 4.852], [-3.921, 7.841, 4.852], [0.0, 0.0, 4.852], [0.008, 5.883, 6.287], [-3.971, 1.944, 6.273], [-3.84, 5.855, 6.139], [-3.968, 9.856, 6.248], [0.015, 1.95, 6.266], [-5.714, 5.894, 7.556], [-2.007, 5.91, 7.631], [-2.041, 9.829, 7.679], [1.958, 5.896, 7.742], [-2.002, 1.95, 7.687], [-2.783, 7.844, 8.884], [-5.677, 3.949, 9.051], [1.499, 7.843, 9.144], [-5.408, 7.832, 9.071], [-1.757, 4.017, 9.067], [0.122, 1.903, 9.644], [-3.711, 3.767, 10.474], [-1.507, 7.488, 10.822], [3.016, 7.498, 11.117], [-4.576, 6.802, 11.768], [-2.314, 10.43, 11.654], [-0.967, 4.859, 11.859], [0.745, 8.882, 11.896], [0.094, 1.907, 12.54], [1.965, 5.741, 12.514], [-3.744, 4.036, 12.908], [-1.947, 7.783, 13.121], [-5.913, 4.757, 13.927], [-1.842, 2.765, 14.007], [-3.96, 8.869, 14.005], [0.124, 6.741, 14.056], [1.086, 3.902, 15.17], [-2.824, 5.824, 15.276], [3.019, 7.811, 15.188], [-0.866, 9.77, 15.243], [-3.756, 8.958, 16.413], [0.205, 6.978, 16.45], [-5.695, 5.026, 16.345], [-1.75, 3.078, 16.408], [1.994, 5.704, 17.547], [-1.923, 7.676, 17.525], [0.039, 1.768, 17.483], [-3.878, 3.748, 17.518], [-0.839, 4.924, 18.735], [-4.781, 6.869, 18.688], [1.122, 8.846, 18.724], [-2.813, 10.802, 18.692], [2.182, 6.126, 19.917], [-1.724, 8.052, 19.912], [0.222, 2.165, 19.858], [-3.682, 4.099, 19.912], [0.075, 6.76, 21.084], [-3.87, 8.722, 20.984], [-1.849, 2.818, 21.062], [-5.828, 4.804, 20.959], [-2.807, 5.963, 22.14], [1.158, 3.987, 22.156], [-0.845, 9.866, 22.181], [3.135, 7.922, 22.222]]}, "structure_relaxed_in_r2scan": {"lattice_angstrom": [[3.921, 7.841, 0.0], [-7.841, 3.921, 0.0], [-0.144, 3.81, 40.446]], "species": ["Ga", "Ga", "Ga", "Ga", "Ga", "Ga", "Ga", "Ga", "Y", "Y", "Y", "Y", "Ge", "Ge", "Ge", "Y", "Y", "Si", "Si", "Si", "Si", "Si", "Ge", "Ge", "Ge", "Ge", "Ge", "Si", "Si", "Si", "Si", "Si", "Ge", "Ge", "Ge", "Ge", "Ge", "Si", "Si", "Si", "Si", "Si", "Ge", "Ge", "Ge", "Ge", "Ge", "Si", "Si", "Si", "Si", "Si", "Ge", "Ge", "Ge", "Ge", "Ge", "Si", "Si", "Si", "Si", "Si", "Ge", "Ge", "Ge", "Ge", "Ge", "Si", "Si", "Si", "Si", "Si", "Ge", "Ge", "Ge", "Ge", "Ge", "Si", "Si", "Si", "Si", "Si", "Ge", "Ge", "Ge", "Ge", "Ge", "Si", "Si", "Si", "Si", "Si", "Ge", "Ge", "Ge", "Ge", "Ge", "Y", "Si", "Si", "Si", "Y", "Y", "Y", "Y", "Ga", "Ga", "Ga", "Ga", "Ga", "Ga", "Ga", "Ga", "Y", "Y", "Y", "Y", "Ga", "Ga", "Ga", "Ga", "Ga", "Ga", "Ga", "Ga", "Y", "Y", "Y", "Y", "Ga", "Ga", "Ga", "Ga", "Ga", "Ga", "Ga", "Ga", "Y", "Y", "Y", "Y"], "cartesian_positions_angstrom": [[-1.734, 9.066, -17.036], [-3.68, 5.285, -16.983], [0.424, 3.198, -16.884], [2.408, 6.951, -16.903], [0.33, 8.009, -16.06], [-1.751, 3.947, -15.904], [-5.69, 5.962, -15.465], [-3.471, 10.077, -15.433], [-4.406, 3.14, -14.997], [-2.381, 6.932, -14.826], [-0.933, 1.15, -14.742], [0.664, 5.325, -14.57], [-4.704, 8.212, -13.918], [-0.097, 8.364, -13.702], [-1.974, 4.319, -13.331], [-2.358, 9.978, -12.566], [-5.935, 5.904, -12.508], [-3.922, 3.785, -12.01], [-0.08, 3.939, -11.924], [-3.606, 7.68, -11.814], [3.335, 7.933, -11.749], [0.918, 7.85, -11.656], [0.071, 5.869, -10.494], [-3.804, 1.944, -10.417], [-3.877, 5.722, -10.423], [-4.062, 9.754, -10.36], [-0.147, 2.044, -10.339], [-1.956, 9.81, -9.1], [-1.895, 5.895, -9.074], [-5.902, 5.868, -9.059], [1.893, 5.825, -8.944], [-1.996, 2.035, -8.871], [-1.972, 7.855, -7.684], [-5.882, 3.909, -7.669], [-5.87, 7.791, -7.603], [1.95, 7.833, -7.606], [-1.948, 4.006, -7.569], [-0.022, 7.841, -6.248], [-3.938, 3.937, -6.238], [-3.903, 7.835, -6.243], [0.008, -0.006, -6.247], [0.015, 3.918, -6.217], [-3.921, 1.96, -4.852], [-3.921, 5.881, -4.852], [-3.921, 9.802, -4.852], [0.0, 1.96, -4.852], [0.0, 5.881, -4.852], [1.96, 5.881, -3.465], [-1.96, 1.96, -3.465], [-1.96, 5.881, -3.465], [-1.96, 9.802, -3.465], [-5.881, 5.881, -3.465], [1.96, 7.841, -2.079], [-1.96, 3.921, -2.079], [-1.96, 7.841, -2.079], [-5.881, 3.921, -2.079], [1.96, 3.921, -2.079], [-3.921, 7.841, -0.693], [0.0, 0.0, -0.693], [0.0, 3.921, -0.693], [0.0, 7.841, -0.693], [-3.921, 3.921, -0.693], [-3.921, 9.802, 0.693], [0.0, 1.96, 0.693], [0.0, 5.881, 0.693], [-3.921, 1.96, 0.693], [-3.921, 5.881, 0.693], [-1.96, 5.881, 2.079], [-1.96, 9.802, 2.079], [-5.881, 5.881, 2.079], [1.96, 5.881, 2.079], [-1.96, 1.96, 2.079], [-1.96, 7.841, 3.465], [-5.881, 3.921, 3.465], [1.96, 3.921, 3.465], [1.96, 7.841, 3.465], [-1.96, 3.921, 3.465], [0.0, 3.921, 4.852], [0.0, 7.841, 4.852], [-3.921, 3.921, 4.852], [-3.921, 7.841, 4.852], [0.0, 0.0, 4.852], [0.022, 5.889, 6.282], [-3.955, 1.94, 6.262], [-3.848, 5.858, 6.131], [-3.968, 9.852, 6.245], [0.013, 1.954, 6.253], [-5.725, 5.89, 7.533], [-2.003, 5.912, 7.602], [-2.019, 9.828, 7.642], [1.968, 5.911, 7.745], [-1.987, 1.962, 7.67], [-2.785, 7.851, 8.839], [-5.669, 3.934, 9.023], [1.485, 7.86, 9.147], [-5.386, 7.822, 9.052], [-1.719, 4.033, 9.054], [0.129, 1.88, 9.627], [-3.703, 3.785, 10.422], [-1.536, 7.469, 10.788], [3.0, 7.478, 11.152], [-4.572, 6.789, 11.741], [-2.311, 10.414, 11.602], [-0.944, 4.866, 11.836], [0.722, 8.876, 11.855], [0.078, 1.885, 12.518], [1.968, 5.755, 12.578], [-3.768, 3.987, 12.87], [-1.984, 7.731, 13.086], [-5.879, 4.825, 13.913], [-1.823, 2.821, 13.982], [-3.892, 8.962, 14.01], [0.123, 6.813, 14.058], [1.11, 3.934, 15.147], [-2.845, 5.831, 15.262], [3.026, 7.81, 15.133], [-0.863, 9.784, 15.209], [-3.788, 8.899, 16.425], [0.149, 6.94, 16.454], [-5.733, 4.969, 16.347], [-1.79, 3.032, 16.394], [2.01, 5.767, 17.561], [-1.914, 7.734, 17.553], [0.046, 1.804, 17.49], [-3.865, 3.796, 17.525], [-0.838, 4.909, 18.771], [-4.806, 6.882, 18.729], [1.11, 8.836, 18.765], [-2.826, 10.785, 18.734], [2.163, 6.083, 19.96], [-1.754, 8.027, 19.955], [0.195, 2.117, 19.89], [-3.715, 4.047, 19.941], [0.078, 6.786, 21.127], [-3.871, 8.728, 21.066], [-1.846, 2.852, 21.097], [-5.814, 4.82, 21.011], [-2.753, 5.908, 22.198], [1.11, 3.984, 22.205], [-0.87, 9.849, 22.252], [3.093, 7.919, 22.29]]}}], "notes_on_the_results": {"notes": ["at electron barriers under 0.13 eV the Fermi level is inside r²SCAN's own conduction band, whose electrons may hold the barrier up", "in 2 of its 4 cells the two crystals have mixed, so the interface isn't abrupt: the barrier there is that of the mixed layer found, and not of the contact's own crystal and face, and the interface energy includes the heat of that reaction, as far as this thin cell and short search let it go", "the search could add or remove atoms at the chemical potentials given, as if from a reservoir, and the interface energy includes what that gained; had the two crystals been their only source, with pure elements left over, the same cells would give 1.25 J/m², or less if those elements reacted in turn"]}, "run_times": ["structure search with the learned potential PET-MAD, 6 runs (84 to 179 atoms): 381 to 806 s each on 16 vCPUs (AMD EPYC).", "r²SCAN relaxation in our DFT code, 4 runs (84 to 179 atoms): 68 to 321 s each on 16 vCPUs (AMD EPYC, Intel Xeon).", "r²SCAN single point in our DFT code (104 atoms): 278 s on 16 vCPUs (AMD EPYC).", "r²SCAN single point in our DFT code, 2 runs (84 to 141 atoms): 71 to 173 s each on 16 vCPUs (AMD EPYC).", "r²SCAN single point in our DFT code (179 atoms): 135 s on 60 vCPUs (AMD EPYC)."]}